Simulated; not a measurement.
{"material": "amorphous Ta₀.₈Ti₀.₂O₂.₄ on Si", "family": "amorphous insulators on silicon, germanium and other cubic channels", "design": {"channel": "Si", "host": "Ta", "guest": "Ti", "share": 0.2, "nitrogen": 0}, "what": "one cell of amorphous Ta₀.₈Ti₀.₂O₂.₄", "formula": "Ta24Ti6O72", "method": "Quenched from the melt with the learned potential PET-MAD, which also gave the vibrations, and relaxed with its cell in r²SCAN (our DFT code). The gap with vibrations is from one snapshot, so its difference from the gap at rest is noisy. A gap is at Γ. It passes over one filled level for every 20 anions, and up to as many empty ones that are spread over fewer than ten atoms. The optical permittivity is from r²SCAN in VASP.", "check_against_measurements": {"summary": "This method failed its check, against internal photoemission from one group on 12 channels and photoemission from seven groups on silicon. Between channels, a change in the insulator's conduction edge over the channel's valence edge was 0.68 eV off (root mean square), where 0.5 was allowed and predicting no change gives 0.70. A change of insulator was 0.69 eV off for electrons, against 0.64, and 0.87 for holes, against 0.92. Without silica, both were about twice as far off as predicting no change. Against internal photoemission, the conduction edges of insulators other than silica lay 0.5 eV too low on silicon, on average, and 0.5 eV too high on germanium. Barriers for holes were 0.7 eV too high on average, and Al₂O₃'s and HfO₂'s on silicon 0.9 to 2.3 eV too high. Nine of the alloy channels weren't compared, SiGe among them. The channel's gap, which the barrier for electrons subtracts, is unchecked, as are the density, the permittivity and the bonds.", "properties": {}}, "caveats": ["By our own rule, a cell is partly crystallised if its cations' strongest Bragg peak is over half a perfect crystal's. Glassy ones have 0.15 to 0.4 of it, and some lie between.", "The hybrid's gaps of these glasses can miss those of real films by about 2 eV either way. Silica's is 9.9 eV against a measured 8.9 (Afanas'ev and Stesmans, 2000)."], "quench_ps": 13.8, "partly_crystallised": false, "density_g_cm3": 6.117, "optical_permittivity_zz": 4.0, "gap_ev": {"r2scan": 3.981, "hse06": 5.076, "dielectric_dependent_pbe0": 5.843, "dielectric_dependent_pbe0_with_vibrations": 5.501}, "cations": {"Ta": {"anions_around": 5.333, "median_bond_angstrom": 1.928}, "Ti": {"anions_around": 4.5, "median_bond_angstrom": 1.826}}, "largest_force_left_ev_angstrom": 0.038, "structure_from_learned_potential": {"lattice_angstrom": [[11.646, 0.0, 0.0], [0.0, 11.646, 0.0], [0.0, 0.0, 11.646]], "sites_fractional": [["Ta", 0.7413, 0.2518, 0.8706], ["Ta", 0.9784, 0.0666, 0.9392], ["O", 0.1089, 0.0863, 0.8133], ["O", 0.5996, 0.144, 0.8756], ["Ti", 0.8787, 0.612, 0.6134], ["O", 0.6093, 0.3525, 0.8579], ["O", 0.7625, 0.7137, 0.6179], ["Ta", 0.8677, 0.3056, 0.5735], ["O", 0.516, 0.1955, 0.6679], ["O", 0.2796, 0.9386, 0.7564], ["Ta", 0.497, 0.4057, 0.1677], ["O", 0.8825, 0.6314, 0.3177], ["O", 0.2478, 0.0919, 0.4328], ["O", 0.4889, 0.5411, 0.5798], ["Ti", 0.4278, 0.8605, 0.686], ["Ta", 0.9648, 0.9841, 0.6665], ["O", 0.8084, 0.33, 0.9879], ["O", 0.0491, 0.7044, 0.9675], ["O", 0.1076, 0.9513, 0.5946], ["O", 0.4151, 0.3938, 0.7309], ["Ta", 0.2602, 0.0364, 0.8793], ["O", 0.8705, 0.9178, 0.5611], ["O", 0.2467, 0.5132, 0.6115], ["O", 0.3492, 0.7242, 0.6695], ["O", 0.781, 0.8293, 0.1882], ["O", 0.3166, 0.6838, 0.1865], ["O", 0.4673, 0.185, 0.407], ["O", 0.1859, 0.7646, 0.3968], ["Ta", 0.373, 0.5642, 0.7052], ["O", 0.5568, 0.8166, 0.6111], ["Ti", 0.9298, 0.6185, 0.9163], ["Ta", 0.9736, 0.3279, 0.0367], ["O", 0.0954, 0.5359, 0.4077], ["Ta", 0.6523, 0.9853, 0.8587], ["Ti", 0.2252, 0.4836, 0.4606], ["O", 0.2956, 0.7393, 0.972], ["O", 0.3542, 0.1541, 0.842], ["O", 0.4628, 0.5243, 0.0584], ["O", 0.3919, 0.9737, 0.5764], ["Ti", 0.0877, 0.246, 0.7406], ["Ta", 0.4725, 0.2773, 0.8159], ["O", 0.4786, 0.7379, 0.3829], ["O", 0.3469, 0.9807, 0.013], ["O", 0.7282, 0.9435, 0.726], ["Ta", 0.1678, 0.6889, 0.0782], ["O", 0.9441, 0.1623, 0.0792], ["O", 0.7957, 0.2892, 0.7253], ["O", 0.8053, 0.0959, 0.897], ["O", 0.2479, 0.1256, 0.2145], ["O", 0.3341, 0.5792, 0.398], ["Ta", 0.2447, 0.4088, 0.9487], ["O", 0.8444, 0.462, 0.5572], ["Ta", 0.7429, 0.7021, 0.3115], ["Ta", 0.0365, 0.6899, 0.3662], ["O", 0.4912, 0.6297, 0.8155], ["O", 0.9433, 0.9454, 0.0578], ["Ta", 0.328, 0.7595, 0.3201], ["O", 0.8065, 0.0735, 0.2507], ["O", 0.141, 0.0427, 0.0103], ["Ta", 0.5799, 0.1634, 0.5265], ["O", 0.6426, 0.0209, 0.5251], ["O", 0.5419, 0.7474, 0.0174], ["O", 0.3825, 0.2989, 0.2091], ["O", 0.0809, 0.6512, 0.2103], ["O", 0.9782, 0.688, 0.5243], ["O", 0.6189, 0.3274, 0.1341], ["O", 0.0182, 0.3364, 0.6338], ["Ta", 0.7075, 0.8618, 0.5701], ["O", 0.9713, 0.4818, 0.9768], ["Ta", 0.2476, 0.9814, 0.1395], ["O", 0.3408, 0.9109, 0.2601], ["O", 0.3868, 0.3347, 0.9587], ["O", 0.927, 0.6057, 0.7611], ["O", 0.1728, 0.3514, 0.8134], ["O", 0.7055, 0.2578, 0.5158], ["O", 0.9437, 0.1384, 0.6482], ["O", 0.9734, 0.8412, 0.3154], ["O", 0.9124, 0.241, 0.4214], ["O", 0.7159, 0.8312, 0.4095], ["O", 0.2123, 0.1789, 0.6499], ["Ta", 0.3213, 0.2107, 0.3348], ["Ta", 0.9038, 0.9411, 0.2109], ["Ta", 0.2433, 0.0396, 0.5816], ["O", 0.2995, 0.541, 0.8542], ["O", 0.2497, 0.3326, 0.4067], ["O", 0.6597, 0.6534, 0.1837], ["O", 0.2124, 0.5311, 0.0528], ["O", 0.5106, 0.9211, 0.8132], ["O", 0.9842, 0.2343, 0.8815], ["O", 0.6964, 0.9012, 0.9847], ["Ta", 0.4299, 0.6508, 0.9615], ["Ta", 0.5079, 0.5818, 0.429], ["O", 0.519, 0.4623, 0.3197], ["O", 0.7932, 0.673, 0.9734], ["Ta", 0.9232, 0.1864, 0.2691], ["O", 0.1378, 0.3174, 0.0358], ["Ti", 0.6954, 0.7557, 0.0579], ["O", 0.1552, 0.8513, 0.137], ["O", 0.668, 0.6049, 0.4204], ["O", 0.9509, 0.9429, 0.823], ["O", 0.9511, 0.3352, 0.1994], ["O", 0.0236, 0.0649, 0.2682]]}, "structure_after_r2scan": {"lattice_angstrom": [[11.798, 0.51, 0.336], [0.51, 11.866, -0.047], [0.336, -0.047, 11.242]], "sites_fractional": [["Ta", 0.7284, 0.2675, 0.9151], ["Ta", 0.9828, 0.0856, 0.9481], ["O", 0.1116, 0.093, 0.8162], ["O", 0.5864, 0.1396, 0.8885], ["Ti", 0.8731, 0.598, 0.6232], ["O", 0.589, 0.3472, 0.8473], ["O", 0.7463, 0.6963, 0.6406], ["Ta", 0.8606, 0.2934, 0.5994], ["O", 0.5148, 0.1698, 0.6708], ["O", 0.2602, 0.9466, 0.7392], ["Ta", 0.5009, 0.3874, 0.1219], ["O", 0.8802, 0.6422, 0.2934], ["O", 0.2697, 0.1059, 0.4346], ["O", 0.484, 0.5054, 0.5433], ["Ti", 0.3934, 0.8458, 0.6744], ["Ta", 0.9488, 0.9845, 0.6664], ["O", 0.8144, 0.3589, 0.0004], ["O", 0.0726, 0.7096, 0.9425], ["O", 0.0874, 0.9855, 0.5686], ["O", 0.4037, 0.3735, 0.7166], ["Ta", 0.2711, 0.0337, 0.8869], ["O", 0.8624, 0.8821, 0.6024], ["O", 0.2437, 0.5172, 0.5939], ["O", 0.3443, 0.7073, 0.6599], ["O", 0.7669, 0.8429, 0.1929], ["O", 0.3161, 0.7015, 0.1784], ["O", 0.4978, 0.1802, 0.4025], ["O", 0.1724, 0.7383, 0.4047], ["Ta", 0.3718, 0.5424, 0.6843], ["O", 0.545, 0.8257, 0.6321], ["Ti", 0.9479, 0.6333, 0.9209], ["Ta", 0.974, 0.3482, 0.0531], ["O", 0.0997, 0.5277, 0.3762], ["Ta", 0.5848, 0.9825, 0.8766], ["Ti", 0.2314, 0.4827, 0.4374], ["O", 0.3176, 0.737, 0.9469], ["O", 0.3404, 0.1639, 0.864], ["O", 0.4843, 0.5268, 0.0384], ["O", 0.3543, 0.92, 0.539], ["Ti", 0.1133, 0.2511, 0.7611], ["Ta", 0.4681, 0.2666, 0.8133], ["O", 0.469, 0.7201, 0.3784], ["O", 0.3358, 0.9786, 0.0293], ["O", 0.6891, 0.9292, 0.7598], ["Ta", 0.1826, 0.7123, 0.0606], ["O", 0.9498, 0.1815, 0.0992], ["O", 0.7908, 0.2985, 0.7594], ["O", 0.8184, 0.13, 0.9301], ["O", 0.3162, 0.1234, 0.207], ["O", 0.342, 0.5618, 0.3641], ["Ta", 0.2444, 0.4183, 0.9591], ["O", 0.8478, 0.4514, 0.5783], ["Ta", 0.7335, 0.7031, 0.309], ["Ta", 0.032, 0.6798, 0.3537], ["O", 0.504, 0.5951, 0.772], ["O", 0.9486, 0.964, 0.0687], ["Ta", 0.3164, 0.7553, 0.3272], ["O", 0.8477, 0.0778, 0.2859], ["O", 0.1439, 0.0643, 0.0171], ["Ta", 0.6006, 0.1552, 0.5283], ["O", 0.663, 0.0113, 0.5319], ["O", 0.5679, 0.7301, 0.9537], ["O", 0.3941, 0.3168, 0.2147], ["O", 0.0814, 0.6723, 0.1895], ["O", 0.9577, 0.6662, 0.5134], ["O", 0.6189, 0.288, 0.0704], ["O", 0.0128, 0.2916, 0.6542], ["Ta", 0.6996, 0.8467, 0.5972], ["O", 0.9734, 0.5028, 0.0011], ["Ta", 0.2243, 0.003, 0.1643], ["O", 0.2944, 0.9087, 0.2862], ["O", 0.392, 0.3418, 0.9761], ["O", 0.9384, 0.5998, 0.7654], ["O", 0.1737, 0.3748, 0.819], ["O", 0.7107, 0.2552, 0.531], ["O", 0.876, 0.1197, 0.6415], ["O", 0.9742, 0.8472, 0.3177], ["O", 0.9312, 0.2372, 0.4385], ["O", 0.7125, 0.8154, 0.4285], ["O", 0.2324, 0.174, 0.6583], ["Ta", 0.3522, 0.2093, 0.3374], ["Ta", 0.8864, 0.9327, 0.2169], ["Ta", 0.2326, 0.0365, 0.5781], ["O", 0.314, 0.5369, 0.8467], ["O", 0.2628, 0.3307, 0.4138], ["O", 0.6462, 0.6814, 0.1742], ["O", 0.227, 0.5444, 0.0558], ["O", 0.444, 0.9432, 0.824], ["O", 0.0035, 0.2508, 0.903], ["O", 0.6361, 0.9243, 0.018], ["Ta", 0.4507, 0.6382, 0.9248], ["Ta", 0.5111, 0.5602, 0.3928], ["O", 0.5483, 0.4558, 0.264], ["O", 0.8149, 0.714, 0.9746], ["Ta", 0.9602, 0.1893, 0.2797], ["O", 0.1401, 0.3372, 0.0525], ["Ti", 0.683, 0.7711, 0.0471], ["O", 0.1612, 0.8647, 0.1154], ["O", 0.6672, 0.5909, 0.4014], ["O", 0.9555, 0.9647, 0.8303], ["O", 0.9557, 0.3449, 0.2235], ["O", 0.0929, 0.0912, 0.2606]]}, "run_times": ["r²SCAN and HSE06 on the channel's crystal in our DFT code (8 atoms): 26 s on 16 vCPUs (Intel Xeon).", "melt, quench and vibrations of the glass with PET-MAD, 6 runs (102 atoms): 1,696 to 1,771 s each on 4 vCPUs (AMD EPYC).", "r²SCAN relaxation of the glass in our DFT code, 6 runs (102 atoms): 335 to 1,285 s each on 16 vCPUs (AMD EPYC, Intel Xeon).", "levels of the glass in our DFT code, once with HSE06 and twice with dielectric-dependent PBE0, 6 runs (102 atoms): 290 to 463 s each on 16 vCPUs (AMD EPYC, Intel Xeon).", "melt and quench of the insulator on the channel with PET-MAD, 10 runs (206 atoms): 514 to 910 s each on 16 vCPUs (AMD EPYC, Intel Xeon).", "r²SCAN relaxation of the stack in our DFT code, 10 runs (206 atoms): 145 to 740 s each on 16 vCPUs (AMD EPYC, Intel Xeon)."]}